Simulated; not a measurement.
{"formula": "Ag4AuSe2", "space_group": "Cc", "property": "Bader charges", "method": {"name": "r²SCAN, with Bader's analysis of the density", "program": "our DFT code", "known_error": "In our tests on over 100 crystals, our DFT code's and VASP's mean charges of an element differed by 0.01 e in the median, and by about 0.3 e at most, in perchlorates, where our DFT code's match a calculation with all the electrons."}, "notes": ["Sites are numbered by element in the order of the structure's list, and are given only where an element's atoms differ by 0.05 e or more.", "A Bader charge is not an oxidation state: in a salt it's usually smaller, and in an alloy it also counts how the atoms share the space.", "Our own script averages the atoms' charges, and gives any maximum of the density on a bond between two like atoms of a non-metal or metalloid to those atoms.", "Electrons between the atoms, as in an electride, count as an atom's unless the density has a maximum there.", "The values leave out spin–orbit coupling."], "values": {"mean_charges_e": {"Ag": 0.3, "Au": -0.25, "Se": -0.48}, "charges_of_unlike_sites_e": {"Ag1": 0.28, "Ag2": 0.29, "Ag3": 0.35, "Ag4": 0.3, "Se1": -0.52, "Se2": -0.45}, "mean_basin_volumes_Å3": {"Ag": 18.2, "Au": 20.9, "Se": 24.1}}, "structure": {"cell": {"a": 8.602, "b": 11.944, "c": 6.847, "beta": 126.24}, "sites": [["Ag", "4a", 0, 0.0201, 0], ["Ag", "4a", 0.1084, 0.1827, 0.7763], ["Ag", "4a", 0.1292, 0.3812, 0.3686], ["Ag", "4a", 0.3299, 0.1866, 0.3179], ["Au", "4a", 0.2274, 0.3861, 0.0382], ["Se", "4a", 0.0119, 0.1622, 0.2992], ["Se", "4a", 0.4547, 0.0744, 0.0863]], "relaxed_in": "r²SCAN", "starting_structure": "a calculated one from the Alexandria database"}, "ground_state": {"method": "r²SCAN", "program": "our DFT code", "energy_above_hull_meV_per_atom": 101, "magnetic_order": "none"}, "run_times": {"this_property": ["Our DFT code, r²SCAN single point with Bader charges (14 atoms, 360 k-points): 37 s on 16 vCPUs (Intel Xeon)."]}}